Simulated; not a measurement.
{"formula": "Mg3IrIn3", "space_group": "P6_3/mmc", "property": "orbital make-up of the electronic states", "method": {"name": "r²SCAN, with Löwdin's projections of the states", "program": "our DFT code", "known_error": "In our tests on 61 crystals, our DFT code and VASP agreed within 0.05 eV on a centre and 1 point on a share nine times in ten, but another choice of orbitals often changes a share by 10 to 60% of itself, and typically moves a centre by 0.1 eV, or by 0.3 for an early metal's d and 0.7 for a metal's p."}, "notes": ["Our DFT code projects the states on free atoms' orbitals, made orthogonal by Löwdin's method, and our own script averages over energy, so counts and shares are approximate.", "A shell's centre is the mean energy of the middle 80% of its filled states, over all its element's atoms, and its marks are the means around their 10% and 90% points. Its count includes its share of the bonds, so a formally empty shell has one too.", "Energies are from the Fermi level, and states are counted down to −12 eV, or −17 for In 5s and In 5p. A shell may have gaps between its marks, so its centre is a mean and needn't be a level. Weight in a distant band can pull a mark far out, and the centre too.", "Densities of states are of both spins, and are converged to about 5%, except beside narrow peaks and in dips. Those at the Fermi level are averaged over about 0.1 eV, so beside a steep edge they take in its tail.", "The rest of the states lies in shells that aren't named, such as most elements' outer s, or in no orbital, as between the atoms. Most metals' empty p shells aren't projected on, so their neighbours' counts and shares take in part of that weight.", "These states are calculated without spin–orbit coupling, which would split In 5p and Ir 5d."], "values": {"filled_shells": {"Ir 5d": {"electrons_per_atom": 8.5, "centre_eV": -2.71, "lower_mark_eV": -4.1, "upper_mark_eV": -1.4}, "In 5s": {"electrons_per_atom": 1.3, "centre_eV": -5.58, "lower_mark_eV": -8.5, "upper_mark_eV": -1.7}, "In 5p": {"electrons_per_atom": 2.4, "centre_eV": -3.2, "lower_mark_eV": -7.1, "upper_mark_eV": -0.7}}, "states_at_the_fermi_level_per_eV_per_atom": 0.41, "mean_states_per_eV_per_atom_in_ranges_from_the_fermi_level": {"−1.5 to 0 eV": 0.37, "−0.3 to 0 eV": 0.37, "0 to 0.3 eV": 0.39, "0 to 1.5 eV": 0.33}, "shares_at_the_fermi_level_percent": {"In 5p": 49, "Ir 5d": 20, "In 5s": 12, "the rest": 19}, "states_at_the_fermi_level_per_eV_per_atom_of_its_element": {"Ir 5d": 0.58, "In 5s": 0.11, "In 5p": 0.46}}, "structure": {"cell": {"a": 8.668, "c": 4.454}, "sites": [["Mg", "6h", 0.5571, 0.1142, 0.25], ["Ir", "2c", "1/3", "2/3", 0.25], ["In", "6h", 0.1489, 0.2978, 0.25]], "relaxed_in": "r²SCAN", "starting_structure": "a calculated one from the Alexandria database"}, "ground_state": {"method": "r²SCAN", "program": "our DFT code", "energy_above_hull_meV_per_atom": 20, "magnetic_order": "none"}, "notes_on_the_results": {"notes": ["Within 1.5 eV of the Fermi level the density of states, per eV and atom and averaged over about 0.1 eV, is highest (0.59) at the lower end of that range. Within 1.5 eV of the Fermi level it is lowest (0.24) at −0.45 eV."]}, "run_times": {"this_property": ["Our DFT code, r²SCAN single point with density of states (14 atoms, 200 k-points, 1,215-point k-mesh for the density of states): 21 s on 16 vCPUs (AMD EPYC)."]}}